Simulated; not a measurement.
{"formula": "GdReB4", "space_group": "Pbam", "property": "surface energy and work function", "of": {"face": "(0 4 1)", "termination": "2 B, with GdReB2 at 0.24 Å beneath it as cut"}, "method": {"name": "r²SCAN on a slab", "program": "dft", "known_error": "In our r²SCAN tests on four faces of Fe and Ni, work functions were 0.25 to 1.0 eV too low, and Fe's mean surface energy matched measurement; other magnets' are untested."}, "notes": ["The slab was started in the crystal's magnetic order, and no other was tried at the face.", "The surface stress is rough: in our test on one face of a metal, it went from 0.8 to 1.9 N/m with the mesh and the thickness.", "The moments are sizes, for each element's outermost atoms, however deep those lie. Each is within a sphere whose radius is about 0.4 of its atom's shortest bond, so a change in that bond at the face changes the value by that alone.", "The cut breaks 25.2 Gd–B (2.68 to 2.82 Å), 18.0 Re–B (2.33 to 2.38 Å), 9.0 Gd–Gd (3.63 to 3.80 Å), 7.2 B–B (1.76 to 1.83 Å), 7.2 Gd–Re (3.05 to 3.11 Å) and 1.8 Re–Re (2.55 Å) bonds per nm², for the two new faces together.", "The slab is bare and stoichiometric. A learned potential (PET-OMat, with Tb for Gd) chose its cut and starting positions, from which r²SCAN relaxed it. A reconstruction may have been missed, and no other thickness was tried.", "The values leave out spin–orbit coupling.", "The remaining notes are on the crystal's structure and ground state.", "r²SCAN can choose the wrong magnetic order in a metal."], "caution": "The crystal's structure or ground state is in some doubt; see the notes after the results.", "values": {"surface_energy_J_per_m2": 2.35, "work_function_eV": 3.92, "tensile_surface_stress_averaged_over_directions_N_per_m": 3.0, "outer_atoms_move_out_from_slab_middle_A": {"B": -0.28}, "moment_within_spheres_of_topmost_atoms_μB": {"Gd": 6.97}, "their_moment_within_spheres_in_the_crystal_μB": {"Gd": 6.94}}, "structure": {"cell": {"a": 5.99, "b": 11.589, "c": 3.626}, "sites": [["Gd", "4g", 0.1254, 0.1505, 0], ["Re", "4g", 0.1312, 0.4135, 0], ["B", "4h", 0.0235, 0.6912, 0.5], ["B", "4h", 0.1133, 0.5468, 0.5], ["B", "4h", 0.1381, 0.9683, 0.5], ["B", "4h", 0.2149, 0.8159, 0.5]], "relaxed_in": "r²SCAN", "starting_structure": "a calculated one from the Materials Project", "slab": {"atoms": 144, "thickness_A": 13.6, "surface_cell": {"a": 5.99, "b": 18.56, "gamma": 90.0}}}, "ground_state": {"method": "r²SCAN", "program": "dft", "energy_above_hull_meV_per_atom": 0, "magnetic_order": "antiferromagnetic", "kind_of_order_is_decided_in_this_method": false}, "notes_on_the_results": {"notes": ["The remaining notes are on the crystal's structure and ground state.", "The magnetic order is undecided, since the lowest states are too close to rank with confidence."]}, "run_times": {"this_property": ["The learned potential PET-OMat, first guess at the structure, which DFT may not use (48 atoms): 8 s on 4 vCPUs (AMD EPYC).", "The learned potential PET-OMat, screening and relaxations of candidate slabs, 4 runs: from 70 s (at most 96 atoms, 1 face) to 3.3 min (at most 186 atoms, 3 faces) on 16 vCPUs (AMD EPYC), summing to 9.1 min.", "r²SCAN relaxation in a fixed cell, 3 runs (spin-polarised, cell with vacuum): from 88 s (48 atoms, 35 k-points, 7 steps) to 21 min (144 atoms, 14 k-points, 17 steps) on 16 vCPUs, summing to 25 min.", "r²SCAN single point, 6 runs (spin-polarised): from 76 s (48 atoms, 440 k-points) to 7.8 min (144 atoms, 30 k-points, cell with vacuum) on 16 vCPUs (Intel Xeon), summing to 20 min.", "Together these used 14 vCPU-hours.", "These runs were for 3 cuts of its faces together."]}}